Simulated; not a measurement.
{"formula": "TiNb2Ir", "space_group": "P4_2/mmc", "property": "electric field gradients and quadrupole couplings", "method": {"name": "r²SCAN", "program": "dft", "known_error": "These runs use the DFT code's usual PAW data, as the ground state did."}, "notes": ["The gradients are for atoms at rest. Vzz is the tensor's principal value of largest size. A coupling is the size of eQVzz/h, for the isotope's tabulated quadrupole moment Q (Stone, IAEA, INDC(NDS)-0833, 2021).", "Spin–orbit coupling is left out, which can move the gradients at and beside Ir. In our tests it moved some heavy elements' by next to nothing, and Bi's in Bi₂Se₃ by over half.", "The gradients are those of the magnetic state, whose order, uneven filling of the orbitals or slight distortion can give a site a gradient or an asymmetry that the structure's symmetry forbids. Where it makes a site's atoms differ, the largest is given. An NQR line leaves out the hyperfine field of that order, which would split it."], "caution": "Some of these results are doubtful; see the notes after them.", "values": {"sites": {"Ti": {"Vzz_1e21_V_per_m2": 3.05, "asymmetry": 0.0, "isotope": "49Ti", "quadrupole_coupling_size_MHz": 18.2, "highest_NQR_line_MHz": 3.91}, "Nb": {"Vzz_1e21_V_per_m2": 11.7, "asymmetry": 0.06, "isotope": "93Nb", "quadrupole_coupling_size_MHz": 90.8, "highest_NQR_line_MHz": 15.1}, "Ir": {"Vzz_1e21_V_per_m2": -6.68, "asymmetry": 0.39, "Vzz_axis": "at right angles to c", "isotope": "191Ir", "quadrupole_coupling_size_MHz": 132, "highest_NQR_line_MHz": 67.5}}}, "structure": {"cell": {"a": 5.091, "c": 5.129}, "sites": [["Ti", "2e", 0, 0, 0.25], ["Nb", "4k", 0.2495, 0.5, 0.5], ["Ir", "2c", 0, 0.5, 0]], "relaxed_in": "r²SCAN", "starting_structure": "a calculated one from the Open Quantum Materials Database"}, "ground_state": {"method": "r²SCAN", "program": "dft", "energy_above_hull_meV_per_atom": 0, "magnetic_order": "antiferromagnetic", "kind_of_order_is_decided_in_this_method": false}, "notes_on_the_results": {"notes": ["By Löwdin's projections in the DFT code, Ir's d orbitals hold 7.84 electrons, and dxy + dx²−y² − (dxz + dyz)/2 − dz² is −0.01, with z along the axis of Vzz. These counts move charge from anions to cations, so they compare only between sites with like neighbours, and to about 0.03 electron. A positive imbalance makes Vzz more positive, but uneven p orbitals, which aren't counted, often outweigh it.", "The gradient at Ir is less sure than the known error says.", "At Ti and Nb, a coarser mesh of k-points may change the gradient by up to a quarter, or by 0.04 × 10²¹ V/m² where it is small.", "The remaining notes are on the crystal's structure and ground state.", "The magnetic order is undecided, since the lowest states are too close to rank with confidence. DFT often gives a metal weak moments that the real one lacks, so this one's may not be real."]}, "run_times": {"this_property": ["r²SCAN single point with electric field gradients (16 atoms, 700 k-points, spin-polarised): 39 s on 16 vCPUs (AMD EPYC).", "r²SCAN single point with electric field gradients on a coarser k-mesh as a check (16 atoms, 320 k-points, spin-polarised): 1.9 min on 4 vCPUs (Intel Xeon).", "r²SCAN single point (16 atoms, 384 k-points, spin-polarised): 31 s on 16 vCPUs (AMD EPYC).", "Together these used 26 vCPU-minutes."]}}